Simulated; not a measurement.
{"formula": "In2ZrNb2S6", "space_group": "R32", "property": "one free layer's structure and bands, and the energy to peel it off the crystal", "method": {"name": "r²SCAN+rVV10", "program": "dft", "known_error": "In our tests its exfoliation energies lay within the wide scatter of measurements for three crystals and 35% under the one measurement for a fourth, and of gapless layers only graphene has been compared, whose work function it put 0.3 eV too low."}, "notes": ["The layer's values leave out spin–orbit coupling.", "The layer was relaxed with about 14 Å of vacuum between its images, keeping its symmetry, and wasn't tested for distortions or unstable vibrations. Its cell is converged to about 0.3% by its stress, with any steps made between relaxations in fixed cells.", "The space group and the ground state are the bulk crystal's, as are the sizes of the errors in the later notes, though their warnings about the method hold for the layer too."], "caution": "Some of these results are doubtful; see the notes after them.", "values": {"exfoliation_energy_meV_per_Å2": 25.4, "exfoliation_energy_meV_per_atom": 70, "layer_band_gap_eV": 0.0, "layer_states_at_fermi_level_per_eV_per_atom": 0.48, "layer_work_function_eV": 4.38, "layer_magnetic_order": "none", "layer_thickness_between_outermost_nuclei_Å": 7.1, "layer_strain_when_freed_percent": 0.0, "layer_spacing_in_the_crystal_Å": 8.09, "shortest_contact_between_layers_Å": 3.51}, "structure": {"free_layer": {"layer_group_in_its_standard_setting": "p321", "cell": {"a": 5.934, "b": 5.934, "gamma": 120.0}, "columns": ["element", "x", "y", "height_Å"], "atoms": [["In", 0.3333, 0.6667, -3.549], ["In", 0.6667, 0.3333, 3.549], ["Zr", 0.0, 0.0, 0.0], ["Nb", 0.6667, 0.3333, -0.008], ["Nb", 0.3333, 0.6667, 0.008], ["S", 0.3434, 0.0011, -1.56], ["S", 0.6576, 0.6565, -1.56], ["S", 0.9989, 0.3424, -1.56], ["S", 0.0011, 0.3435, 1.56], ["S", 0.3424, 0.9989, 1.56], ["S", 0.6565, 0.6576, 1.56]], "relaxed_in": "r²SCAN+rVV10"}, "bulk_crystal": {"cell": {"a": 5.934, "c": 24.258}, "sites": [["In", "6c", 0, 0, 0.1826], ["Zr", "3a", 0, 0, 0], ["Nb", "6c", 0, 0, 0.3337], ["S", "18f", 0.0006, 0.3447, 0.0643]], "relaxed_in": "r²SCAN+rVV10", "starting_structure": "a calculated one, made by putting other elements into a structure from the Materials Project or the Crystallography Open Database and relaxing it with the learned potential PET-OMat"}}, "ground_state": {"method": "r²SCAN+rVV10", "program": "dft", "energy_above_hull_meV_per_atom": 84, "magnetic_order": "ferromagnetic", "kind_of_order_is_decided_in_this_method": false}, "notes_on_the_results": {"notes": ["The crystal's moments died in the free layer, and its values are without them. A run can lose moments even where they would lower its energy, so the layer may still be magnetic.", "The shortest contact between the crystal's layers is In–In, which may be partly a chemical bond, unlike those in the van der Waals crystals of our tests.", "The remaining notes are on the crystal's structure and ground state.", "The magnetic order is undecided, since the lowest states are too close to rank with confidence. DFT often gives a metal weak moments that the real one lacks, so this one's may not be real."]}, "run_times": {"this_property": ["r²SCAN+rVV10 single point, 6 runs (11 atoms, spin-polarised): from 17 s (100 k-points, cell with vacuum) to 2.8 min (900 k-points) on 16 vCPUs (AMD EPYC), summing to 6.8 min.", "r²SCAN+rVV10 single point (11 atoms, 100 k-points, cell with vacuum): 24 s on 4 vCPUs (AMD EPYC).", "r²SCAN+rVV10 relaxation in a fixed cell, 3 runs (11 atoms, 100 k-points, cell with vacuum): from 16 s (4 steps) to 38 s (spin-polarised, 5 steps) on 16 vCPUs (AMD EPYC), summing to 88 s.", "r²SCAN+rVV10 single point with band energies (11 atoms, 100 k-points, bands at 60 k-points, cell with vacuum): 18 s on 16 vCPUs (AMD EPYC).", "Together these used 2.3 vCPU-hours."]}}